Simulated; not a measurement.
{"formula": "CaAlTaO5", "space_group": "C2/c", "property": "point defect", "of": {"defect": "Si on Al's site"}, "method": {"name": "r²SCAN supercell at one k-point, searched from several starting structures in PBEsol, relaxed in VASP, given its energies by single points in our DFT code, corrected for its size, and set against HSE06's band edges", "program": "VASP 6.6.1 for the supercells' structures, with our DFT code for their energies, our DFT code for the band edges and the permittivity, and pydefect 0.10.1 for the correction", "known_error": "Twenty donors' levels were 0.15 eV from measured ones on average, but the seven deeper than 0.1 eV were 0.4 off and the worst 1.4; formation energies were 0.5 eV off for Schottky and Frenkel pairs, nearly all in halides, and a like calculation of neutral oxygen vacancies was 0.8 eV off. All those tests but the oxygen vacancies' had VASP's energies for the supercells, and not our DFT code's. The cells weren't relaxed again in our DFT code, which would usually change the energies only slightly. A capture's relaxation and emission peak are more sensitive to that."}, "notes": ["Charges from +1 to −1 were calculated, in a supercell of 80 atoms whose images lie 10.3 Å apart. There, at one mean-value k-point, away from Γ, VASP relaxed eleven defect structures with PBEsol, and then, with r²SCAN, the best at each charge that the defect held. A relaxation stops, often at its first step in the second functional, once it is predicted to gain under 4 meV more in the first or 8 meV in the second, and that gain is counted. One that runs out of steps may have up to 50 meV left. The size correction (after Kumagai and Oba) uses a static permittivity of 12 to 55 by axis.", "Only the nearest neighbours are listed, so longer bonds may be left out. In such a compound of Ta, HSE06's gap may be too wide as well as too narrow, and the levels' depths err with it. The edges' error also passes into the formation energies of charged states, and of those with a shallow or localised carrier.", "The remaining notes are on the crystal's structure and ground state.", "In a wide-gap oxide of Ti, V, Nb, Ta, Mo or W, the gap in r²SCAN is typically 0 to 15% below the measured edge of absorption, by our tests."], "caution": "Some of these results are doubtful; see the notes after them.", "structure": {"cell": {"a": 6.719, "b": 8.939, "c": 7.368, "beta": 114.4}, "sites": [["Ca", "4e", 0, 0.3325, 0.25], ["Al", "4e", 0, 0.6835, 0.25], ["Ta", "4a", 0, 0, 0], ["O", "4e", 0, 0.0744, 0.25], ["O", "8f", 0.1037, 0.2038, 0.6128], ["O", "8f", 0.1913, 0.4419, 0.9127]], "relaxed_in": "r²SCAN", "starting_structure": "a calculated one from the Materials Project"}, "values": {"host_band_gap_eV": 5.54, "stable_charges": [1, 0], "further_charges_may_be_stable": true, "transition_levels": [{"charges": "+1/0", "above_valence_band_eV": 4.81, "below_conduction_band_eV": 0.73, "kind": "electron localised at the defect"}], "formation_energy_with_fermi_level_at_valence_band_top_eV": {"+1": -4.13, "0": 0.68}, "formation_energy_with_fermi_level_in_mid_gap_eV": -1.36, "growth_for_these_energies": {"favours_the_defect": "most", "chemical_potentials_from_elements_at_0_K_eV": {"Si": -0.91, "Al": -1.81}, "in_equilibrium_with": ["the phases into which the crystal would decompose, in its place", "solid Al₂O₃ from the Materials Project", "solid CaTa₂O₆ from the Materials Project", "solid Ca₂AlTaO₆ from OQMD", "solid Ta₅Si₃ from the Materials Project", "solid Ca₃Al₂Si₃O₁₂ from the Materials Project"]}, "unpaired_electrons": {"+1": 0, "0": 1}, "capture_of_a_carrier": {"charge_before": 0, "captures": "hole", "zero_phonon_line_eV": 4.81, "relaxation_energy_eV": 0.92, "mean_phonon_energy_meV": 91, "huang_rhys_factor": 10.1, "classical_barrier_to_nonradiative_capture_eV": 4.13, "emission_peak_if_radiative_eV": 3.89, "emission_width_at_300_K_eV": 0.7}}, "ground_state": {"method": "r²SCAN", "program": "our DFT code", "energy_above_hull_meV_per_atom": 7, "magnetic_order": "none"}, "notes_on_the_results": {"notes": ["Aligned by the mean electrostatic potential, HSE06's valence-band top lies 0.76 eV below r²SCAN's, and its conduction-band bottom 0.31 eV above r²SCAN's, whose gap is 4.47 eV with the supercell's settings. These values leave out spin–orbit coupling, which narrows the ground state's gap by 0.05 eV. Unless it is said below, a deep level stays put while those edges move, so its depth changes by that edge's shift.", "The formation energies and levels are from single points in our DFT code with r²SCAN, at the same k-point, on the structures that VASP relaxed: the perfect cell's and the defect's at charges of +1, 0 and −1, and also as the trapped electron distorts it. The elements' energies are our DFT code's too, as the chemical potentials are. The structures, the spins, the orbitals that decide which states count and the relaxation that follows a capture are VASP's. So are r²SCAN's own gap and band edges above, and the energy by which the perfect crystal traps a carrier, which therefore compares only roughly with the energies here.", "At the level (+1/0) the electron is localised on a single Ta (one with 6 O neighbours). Its energy is taken from the orbital that it fills, in the distorted cell with that orbital empty, since r²SCAN would spread it out, and moves with the conduction-band bottom from r²SCAN to HSE06. It isn't known whether the defect can turn negative, since no starting structure put a second electron into the first one's distortion.", "At a charge of +1, it has 4 O at 1.64 Å, where Al had 4 O at 1.76 Å. At a charge of 0 the defect has the localised electron. 71% of its orbital is on one Ta, with 7% on another Ta nearby. The first Ta's 6 bonds to O, of 1.95 to 2.10 Å, lengthen by between 0.00 and 0.09 Å. Farther out, one Ca at 3.49 Å moves most, by 0.23 Å.", "These energies put the crystal 7 meV per atom above its competing phases of other formulas, which is within the functional's error, so it is taken as level with them, which narrows the chemical potentials' range or fixes them.", "At a charge of 0 the defect can capture a hole from the valence-band top, which frees 4.81 eV. The atoms then move, by 2.2 amu^½ Å in mass-weighted distance, and give 0.92 eV to phonons, so the emission peaks at 3.89 eV. Of that relaxation, 0.40 eV is the correction for the cell's size, mostly for the ions' polarisation beyond it. The motion and its forces are only those within the cell. By the forces that set off that motion, the phonons' mean energy is 91 meV, and so the Huang–Rhys factor is 10. That makes the band 0.68 eV wide at half its height in the cold, and 0.70 eV at 300 K. The two states' parabolas cross 4.1 eV up, which is the classical barrier to capture without light. Any error in HSE06's gap passes into these energies. Stiff modes rule the phonons' mean energy, so the Huang–Rhys factor is a lower bound. The hole is taken from its band's edge, though by this method it first traps itself in this crystal, by 1.01 eV, which would lower the zero-phonon line by as much. In our tests in GaN, this method's emission peaks were 0.15 to 0.9 eV too low.", "By this method an electron also traps itself in the perfect crystal, by 0.36 eV, so no more than the rest of its depth binds it to the defect.", "With the Fermi level at the valence-band top, the formation energy is 7.38 eV at a charge of −1. By these runs that charge is never stable, and in a larger cell the defect may not keep it.", "O₂ is taken as no richer than at 1000 K and 1 bar, and all else is at 0 K. With the Fermi level less than 4.13 eV above the valence-band top its energy is below zero, so it would form until it had pushed the Fermi level back."]}, "run_times": {"this_property": ["Our DFT code, r²SCAN single point (16 atoms, 48 k-points): 11 s on 4 vCPUs (Intel Xeon Platinum 8488C).", "Our DFT code, HSE06 single point with band energies (16 atoms, 30 k-points, bands at 2 k-points): 37 s on 16 vCPUs (AMD EPYC).", "Our DFT code, r²SCAN single point with band energies (16 atoms, 96 k-points, bands at 4 k-points): 16 s on 4 vCPUs (AMD EPYC).", "Our DFT code, r²SCAN DFPT Γ-point phonons, permittivity and Born charges with their ground state (16 atoms, 48 k-points, further k-points of its own for the field's response): 32 s on 16 vCPUs (AMD EPYC).", "pydefect, finite-size charge corrections, 16 runs: 2 to 4 s each on 4 vCPUs (AMD EPYC), summing to 48 s.", "Our DFT code, r²SCAN single point, 5 runs (80 atoms, 1 k-point): from 28 s (charged cell) to 97 s (spin-polarised) on 4 vCPUs (Intel Xeon), summing to 5.9 min.", "Our DFT code, r²SCAN single point with band energies (16 atoms, 96 k-points, bands at 15 k-points): 23 s on 4 vCPUs (Intel Xeon).", "Its runs, timed or not, include those on the perfect crystal, and any on an element, but not those behind its hull of competing phases."]}}